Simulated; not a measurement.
{"formula": "ZrTi2Ga", "space_group": "P4/mmm", "property": "electric field gradients and quadrupole couplings", "method": {"name": "r²SCAN", "program": "dft", "known_error": "In our tests on 74 crystals, none a known magnet or with a U, 83 quadrupole couplings lay typically 10% from the measured ones, but small ones can be far off, and in four salts with nearly degenerate d orbitals Fe's Mössbauer splittings were mostly 1.6 to 3 times too large."}, "notes": ["The gradients are for atoms at rest. Vzz is the tensor's principal value of largest size. A coupling is the size of eQVzz/h, for the isotope's tabulated quadrupole moment Q (Stone, IAEA, INDC(NDS)-0833, 2021).", "The gradients are those of the magnetic state, whose order, uneven filling of the orbitals or slight distortion can give a site a gradient or an asymmetry that the structure's symmetry forbids. Where it makes a site's atoms differ, the largest is given. An NQR line leaves out the hyperfine field of that order, which would split it.", "The remaining notes are on the crystal's structure and ground state.", "r²SCAN can give a metal moments that are too large, or that the real one lacks, and can choose the wrong order."], "caution": "Some of these results are doubtful; see the notes after them.", "structure": {"cell": {"a": 4.128, "c": 4.205}, "sites": [["Zr", "1a", 0, 0, 0], ["Ti", "2e", 0, 0.5, 0.5], ["Ga", "1c", 0.5, 0.5, 0]], "relaxed_in": "r²SCAN", "starting_structure": "a calculated one from the Alexandria database"}, "values": {"sites": {"Zr": {"Vzz_1e21_V_per_m2": 0.85, "asymmetry": 0.0, "isotope": "91Zr", "quadrupole_coupling_size_MHz": 3.63, "highest_NQR_line_MHz": 1.09}, "Ti": {"Vzz_1e21_V_per_m2": -2.43, "asymmetry": 0.25, "isotope": "49Ti", "quadrupole_coupling_size_MHz": 14.5, "highest_NQR_line_MHz": 3.09}, "Ga": {"Vzz_1e21_V_per_m2": 1.74, "asymmetry": 0.0, "Vzz_axis": "along c", "isotope": "69Ga", "quadrupole_coupling_size_MHz": 7.21, "highest_NQR_line_MHz": 3.6}}}, "ground_state": {"method": "r²SCAN", "program": "dft", "energy_above_hull_meV_per_atom": 75, "magnetic_order": "antiferromagnetic"}, "notes_on_the_results": {"notes": ["By Löwdin's projections, Ga's p orbital along the axis of Vzz holds 0.95 electrons, and the two across it 0.94 each on average. These counts move charge from anions to cations, so they compare only between sites with like neighbours, and to about 0.03 electron. In our tests an imbalance of under 0.2 electron followed the gradient poorly.", "At Zr and Ti, a coarser mesh of k-points may change the gradient by up to a quarter, or by 0.04 × 10²¹ V/m² where it is small."]}, "run_times": {"this_property": ["r²SCAN single point with electric field gradients, 2 runs (8 atoms, spin-polarised): 18 s (1,280 k-points) and 33 s (2,744 k-points) on 16 vCPUs (AMD EPYC).", "r²SCAN single point (8 atoms, 1,568 k-points, spin-polarised): 26 s on 16 vCPUs (AMD EPYC).", "Together these used 21 vCPU-minutes."]}}